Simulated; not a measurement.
{"formula": "Ba2GdInSe5", "space_group": "Cmc2_1", "property": "relaxed structure and ground state", "method": {"name": "PBE+D3", "program": "dft", "in_general": "The crystal is relaxed with density functional theory in a plane-wave PAW code, using PBE+D3, with spin. That is PBE, a GGA functional, with the D3(BJ) correction for dispersion forces. DFT starts from a learned potential's guess (PET-MAD or PET-OMat) where that lies near the starting structure, and from the starting structure too where the guess goes far. A few collinear magnetic orders are tried wherever a moment survives, and the relaxation keeps the starting symmetry unless such an order lowers it. All this is at 0 K, for perfectly ordered crystals, without zero-point energy, spin–orbit coupling or a Hubbard U."}, "structure": {"cell": {"a": 4.276, "b": 18.707, "c": 13.221}, "sites": [["Ba", "4a", 0, 0.117, 0], ["Ba", "4a", 0, 0.1322, 0.3682], ["Gd", "4a", 0, 0.2105, 0.6661], ["In", "4a", 0, 0.4501, 0.244], ["Se", "4a", 0, 0.0489, 0.6282], ["Se", "4a", 0, 0.2912, 0.0235], ["Se", "4a", 0, 0.3133, 0.3167], ["Se", "4a", 0, 0.3588, 0.6818], ["Se", "4a", 0, 0.4941, 0.9193]], "relaxed_in": "PBE+D3", "starting_structure": "a measured one from the Crystallography Open Database", "before_relaxation": {"space_group": "Cmc2_1", "cell": {"a": 4.269, "b": 18.79, "c": 13.269}, "sites": [["Ba", "4a", 0, 0.1166, 0], ["Ba", "4a", 0, 0.1319, 0.3678], ["Gd", "4a", 0, 0.2109, 0.664], ["In", "4a", 0, 0.4485, 0.2447], ["Se", "4a", 0, 0.0491, 0.6321], ["Se", "4a", 0, 0.2909, 0.0217], ["Se", "4a", 0, 0.3138, 0.314], ["Se", "4a", 0, 0.3581, 0.6814], ["Se", "4a", 0, 0.495, 0.9157]]}}, "values": {"volume_Å3_per_atom": 29.38, "density_g_per_cm3": 5.91, "formation_energy_eV_per_atom": -1.678, "band_gap_eV": 1.11, "least_direct_gap_eV": 1.11, "magnetic_order": "antiferromagnetic", "net_spin_moment_μB_per_formula_unit": 0.0, "largest_atomic_spin_moment_μB": 6.89}, "measured": ["Measured at 153 K: a = 4.269 Å, b = 18.790 Å and c = 13.269 Å (Yin et al., Inorganic Chemistry, 2012; COD 4329521). The relaxed volume is 0.6% smaller. In the measured cell, the relaxed fractional coordinates put every atom within 0.07 Å of its measured place."], "notes_on_the_results": {"notes": ["Relaxed Ba₂GdInSe₅: space group Cmc2_1, 18 atoms in the primitive cell, 29.38 Å³ per atom, 5.91 g/cm³", "Neighbours: Ba1 and Ba2 have 8 Se at 3.25 to 3.77 Å. Gd has 6 Se at 2.78 to 3.06 Å [GdSe₆ octahedron, uneven bonds, angles 83 to 97°]. In has 4 Se (1 at 2.54, 2 at 2.63 and 1 at 2.73 Å) [InSe₄, with angles of 94, 102, 109 and 122°]. Se1 has 2 In at 2.63 Å (109° apart), 1 Gd at 3.06 Å and 2 Ba at 3.54 and 3.77 Å. Se2 has 2 Gd at 2.85 Å (97° apart) and 3 Ba (1 at 3.27 and 2 at 3.29 Å). Se3 has 1 In at 2.73 Å, 2 Gd at 2.95 Å and 3 Ba (1 at 3.46 and 2 at 3.48 Å). Se4 has 1 Gd at 2.78 Å and 4 Ba (2 at 3.25 and 2 at 3.27 Å). Se5 has 1 In at 2.54 Å and 4 Ba (2 at 3.26 and 2 at 3.32 Å). The shortest Gd–In distance is 3.83 Å.", "Formation energy: −1.678 eV per atom, from bcc Ba (space group Im-3m), hcp Gd (space group P6_3/mmc, antiferromagnetic in PBE+D3, unlike the real metal), fcc In (space group Fm-3m, not its usual form) and trigonal Se (space group P3_121).", "Magnetism: antiferromagnetic, with no net moment. Spins are opposed in all of the Gd–Gd pairs at 4.28 Å. The spins form (110) layers 1.8 to 2.4 Å apart, two up and two down. The moments within atomic spheres, whose radii are about 0.4 of each atom's shortest bond and so grow with it, are Gd ±6.89 μB.", "This is the lowest state found from seven collinear starts. On the structure relaxed from parallel spins, rougher runs with fewer k-points give the states these energies in meV per Gd, by the share of Gd–Gd pairs that are opposed: this order (all at 4.28 Å, half at 7.10 Å and half at 9.59 Å), −2.2; none at 4.28 Å, all at 7.10 Å and none at 9.59 Å, −0.2; none at 4.28 Å, all at 7.10 Å and all at 9.59 Å, −0.2; none at 4.28 Å, half at 7.10 Å and all at 9.59 Å, −0.1; parallel, 0. With the full k-points, and relaxed only where that promised a gain, this state lies 2.1 meV per Gd below parallel spins. Relaxing this order promised next to no gain, so its structure is the one to which the parallel start relaxed. The list leaves out further states, from −0.1 up.", "Band gap (PBE+D3): 1.11 eV, direct. That is in the zone of the magnetic cell, which is twice as large as the crystal's primitive cell and folds its bands."]}, "run_times": {"this_calculation": ["PBE+D3 single point, 8 runs (spin-polarised): from 18 s (18 atoms, 24 k-points, light settings) to 1.7 min (18 atoms, 80 k-points) on 4 vCPUs, summing to 5.3 min.", "PBE+D3 single point, 4 runs (36 atoms, spin-polarised): from 11 s (12 k-points, light settings) to 46 s (40 k-points) on 16 vCPUs (AMD EPYC), summing to 94 s.", "PBE+D3 relaxation (18 atoms, 20 k-points, spin-polarised, 7 steps): 94 s on 16 vCPUs (Intel Xeon).", "PBE+D3 single point with band energies, 2 runs (36 atoms, 40 k-points, spin-polarised): 72 s (bands at 5 k-points) and 4.2 min (bands at 55 k-points) on 16 vCPUs (Intel Xeon).", "s-dftd3, D3 dispersion energies at several volumes (18 atoms): 1 s on 4 vCPUs (AMD EPYC).", "Together these used 2.6 vCPU-hours."]}}